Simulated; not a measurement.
{"film": "amorphous Ga–Zn oxide (Ga:Zn = 1:5)", "defect": "one added H", "method": "Plane-wave PAW DFT in VASP 6.6.1, with the potentials In_d, Ga_d_GW, Zn, O and H, at 450 eV, in a periodic amorphous cell of about 72 metal atoms, made self-consistent at the one k-point (¼, ¼, ¼). Each run begins with a rough one in PBEsol, which in a charged cell gives a BRMIX warning, as it starts from neutral atoms. Every run is a single point at a structure that r²SCAN relaxed in our DFT code, in a cell that a learned potential had quenched. A defect's structure is a minimum from a search about one site. It needn't be the lowest there, nor its charge the stable one. The cell has one defect for about 100 O, and a uniform background cancels any charge. Its O are matched to the perfect film's by the least movement, which also names any vacant site, and a distance from the defect is from the nearest of that site and its H. r²SCAN and LAK are meta-GGAs, and HSE06 is a screened hybrid. A shift is a core electron's binding energy, as XPS sees it, less its element's mean in the perfect cell. An initial-state shift has no hole, and is that of the depth of r²SCAN's 1s level, for the metals too. A shift with the hole comes from the cost in total energy of taking an electron from one atom's O 1s, In 3d, Ga 2p or Zn 2p shell and out of the cell, while the valence electrons relax, without spin, and the atoms and the other core electrons are held. That cost less the 1s level's depth is set against its mean over eight O, or two atoms of that metal, drawn at random from the perfect cell, and the difference is added to the initial-state shift. A defect's cell is aligned with the perfect one on the levels of the half of the atoms that lie furthest from the defect. The atoms described are any hydroxyl's O, the nearest metal to any H on metal and, where electrons are trapped, the nearby metal or pair of metals whose spheres gain most s electrons in r²SCAN. Beside an H, those must also match the metals that hold the electrons in our DFT code. If that leaves no O or no metal, the most changed one is added, which is that within 4 Å whose 1s level the defect moves most, up or down. In, Ga and Zn count as bonded to O within 2.65, 2.35 and 2.5 Å, and to H within 2.45, 2.2 and 2.25, and H to O within 1.3.", "film's_making": "The film is modelled by 7 cubic, periodic and stoichiometric cells of 150 atoms, with no surface and no hydrogen of their own. A learned potential cooled each from a melt, at 30 K/ps from 1,900 to 700 K, at no pressure. Most compositions were cooled more slowly, but those like this one then tend to crystallise. 1 more of this film's cells was dropped for beginning to crystallise. r²SCAN relaxed the cells to zero pressure, though a cube keeps a shear stress of about 1 GPa, and aged them: it put a vacancy (neutral, and +2) or a proton at each O, or a hydride beside each metal atom, relaxed, undid that and relaxed again, and kept any form that was over 0.04 eV lower with no O–O or metal–metal bond. A wider search can still find lower ones. A sputtered or ALD film isn't made so, and its structure may differ.", "known_errors": "An initial-state shift can have the wrong sign beside a defect: in our first 450 or so defects, r²SCAN's hole added 0.4 to 1.0 eV at a hydroxyl, and took 0.3 to 1.0 eV from a metal with trapped electrons, 0.2 ± 0.1 from a hydride's metal and 0.1 ± 0.2 from an O beside a vacancy. Beside a charged defect that was alone, with no free carriers, the shifts would be roughly 0.2 eV higher for each positive charge and lower for each negative one, which can be 100% of them, and that isn't added. The few drawn atoms leave the zero of the shifts with a hole unsure by about 0.04 eV, or 8% of a shift of 0.5 eV. In five defects' cells, a cutoff of 600 eV or four k-points moved r²SCAN's shifts by at most 0.01 eV, or 2% of their mean size. Between gases, such shifts were within about 5% of those of PySCF with all electrons, though each metal had only two or three gases. No larger cell was tried, and no second code has repeated a film.", "lab_check": "Against hydroxyls' measured O 1s shifts in eight crystalline hydroxides and oxyhydroxides, r²SCAN's were 14% (0.16 eV) off on average, mostly too small, which passes our bar of 25%. LAK's and HSE06's were 12% off. In amorphous InGaZnO₄, ZnGa₂O₄ and ZnAl₂O₄, seven separations of O 1s from a metal's line, less the same in that metal's own oxide, were 92% (0.23 eV) off in r²SCAN, which misses that bar, though the sources themselves scatter by 0.1 to 0.3 eV. The shifts of metal–metal bonds in GaSe and InSe had the right sign and were 33% too small, but are too few for a test. No shift at a vacancy or a hydride was checked.", "series": "XPS shifts: added H atoms in amorphous Ga–Zn oxide (Ga:Zn = 1:5)", "cell": {"name": "cell 1, site 76", "atoms_with_no_defect": "Ga12 Zn60 O78", "side_Å": 12.43, "film's_density_g/cm³": 5.27}, "charge": "−1", "hydrogen_is": "H on metal", "atoms_within_4_Å_of_the_defect_or_described_below,_by_their_numbers_in_this_cell,_xyz_in_Å": "H 150: 0.00 0.00 0.00; Zn 45: -0.20 -0.08 1.61; Zn 32: 1.40 -0.94 -0.38; O 111: -1.21 -0.71 -2.10; O 117: -1.23 1.69 1.81; O 83: 2.56 0.45 -1.02; O 132: 1.75 -2.06 1.13; O 102: -1.09 -1.81 2.16; Zn 27: -2.74 1.55 0.46; Zn 18: -1.42 1.06 -2.68; Zn 46: 1.63 1.57 -2.31; O 76: 1.16 0.01 3.03; O 85: 1.28 -2.45 -1.72; Zn 12: 0.24 -1.44 -3.11; Ga 10: -2.73 -1.73 1.26; O 149: -2.56 2.04 -1.35; O 108: -0.02 2.51 -2.58; Zn 30: 1.70 1.78 2.65; Zn 15: 0.35 -3.18 1.72; O 77: -3.51 -0.10 1.22; O 109: -2.76 -2.53 -0.33; Zn 28: -2.93 -1.45 -1.94; O 105: 1.55 -0.09 -3.62; Zn 21: 2.67 -1.44 2.60", "about_this_form": ["This form came from a search for H on metal, which usually isn't the lowest at this charge: in r²SCAN a hydroxyl beside a metal–metal bond is often lower."], "atoms": [{"line": "O 1s of atom 132", "is": "the most changed O within 4 Å", "neighbours_(and_how_many_O_each_metal_has)": "Zn at 1.84 Å (4 O), Zn at 1.89 Å (4 O), Zn at 1.91 Å (3 O)", "from_the_defect_Å": 2.93, "in_the_perfect_film": "Zn at 1.89 Å (3 O), Zn at 1.94 Å (4 O), Zn at 1.95 Å (5 O), Zn at 2.10 Å (4 O)", "moved_from_there_Å": 0.64, "initial-state_shift_in_r²SCAN_eV": -0.87, "of_which_the_change_from_the_perfect_film_eV": -0.95, "shift_with_the_hole_eV": {"r²SCAN": -0.94, "LAK": -0.97, "HSE06": -1.02}}, {"line": "Zn 2p of atom 45", "is": "the nearest metal to an H on metal", "neighbours": "O at 1.97, 2.02 and 2.06 Å; H at 1.62 Å; nearest metal Zn at 2.69 Å", "from_the_defect_Å": 1.62, "in_the_perfect_film": "O at 1.96, 1.98, 2.02 and 2.10 Å; nearest metal Zn at 2.87 Å", "moved_from_there_Å": 0.29, "initial-state_shift_in_r²SCAN_eV": 0.57, "of_which_the_change_from_the_perfect_film_eV": -0.02, "shift_with_the_hole_eV": {"r²SCAN": 0.37, "LAK": 0.34, "HSE06": 0.33}}], "other_atoms_within_4_Å": {"columns": "the atom (and its neighbours), its distance from the defect in Å, its initial-state shift in r²SCAN, and the change in that from the perfect film, in eV", "rows": ["Zn 32 (3 O and 1 H, was 3 O) 1.73 -0.09 -0.49", "O 111 (Zn3) 2.53 -1.13 -0.41", "O 117 (Zn4) 2.77 0.28 -0.35", "O 83 (Zn4, was Zn3) 2.80 -0.65 -0.28", "O 102 (GaZn3) 3.02 0.37 -0.08", "Zn 27 (4 O) 3.18 -0.07 -0.07", "Zn 18 (4 O) 3.21 -0.54 -0.06", "Zn 46 (4 O) 3.24 -0.02 0.09", "O 76 (Zn4) 3.24 0.21 0.12", "O 85 (GaZn3) 3.26 0.12 -0.25", "Zn 12 (4 O) 3.44 -0.52 -0.23", "Ga 10 (4 O) 3.47 0.12 -0.03", "O 149 (Zn4) 3.54 -0.19 0.01", "O 108 (Zn4) 3.60 0.47 0.06", "Zn 30 (3 O) 3.61 0.57 0.02", "Zn 15 (4 O) 3.64 -0.23 -0.36", "O 77 (GaZn2) 3.72 -0.15 -0.03", "O 109 (GaZn2) 3.76 -0.49 -0.09", "Zn 28 (4 O) 3.80 -0.53 -0.24", "O 105 (Zn4) 3.94 -0.47 -0.15", "Zn 21 (4 O, was 5 O) 4.00 0.40 0.01"]}, "initial-state_shifts_in_r²SCAN_of_the_cell's_78_O": {"mean_change_from_the_perfect_film_of_the_12_within_4_Å_eV": -0.2, "greatest_eV": {"here": 1.1, "at_the_same_sites_in_the_perfect_film": 1.14}, "number_over_+0.8_eV": {"here": 2, "at_the_same_sites_in_the_perfect_film": 1}}, "rough_addition_to_the_shifts_beside_the_defect_if_it_were_alone,_with_no_background_or_free_carriers,_as_a_point_charge_in_the_film's_calculated_static_permittivity_eV": -0.24, "mean_seconds_for_one_hole_on_16_vCPUs,_with_the_last_two_starting_from_r²SCAN's_orbitals": {"the start in PBEsol": 215, "r²SCAN": 239, "LAK": 282, "HSE06": 2266}, "run_times": ["r²SCAN ground state, with core levels and field gradients, in VASP, 2 runs (150 to 151 atoms): 291 to 495 s each on 16 vCPUs (AMD EPYC, Intel Xeon).", "single points with a core hole in r²SCAN, then LAK, then HSE06, in VASP, 2 runs (151 atoms): 2,665 to 3,343 s each on 16 vCPUs (AMD EPYC, Intel Xeon).", "LAK ground state, with core levels and field gradients, in VASP (151 atoms): 323 s on 16 vCPUs (Intel Xeon).", "HSE06 ground state, with core levels and field gradients, in VASP (151 atoms): 2,426 s on 16 vCPUs (Intel Xeon)."]}